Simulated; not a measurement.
{"series": "A free film of polar orthorhombic (Pca2₁) HfO2 with (101) faces, at its crystal's own lattice, bare", "what_changes": "the thickness", "about": "These values are gathered from the members' own records, and the series may have further members that aren't given here. A pair of members is compared in the methods that have both. The methods disagree on it if two put it in opposite orders, each by more than any stated margin, and it's otherwise too close to tell if one is within that margin. Signs are counted likewise. A percentage is null where the mean size is within the margin. Agreement between methods doesn't show that they're right.", "quantities": [{"quantity": "the film's energy over the compound's usual crystal, in meV per cation", "methods_and_checks": ["Single points, in VASP unless another code is named, on r²SCAN+rVV10 structures that the learned potential PET-MAD searched, at 0 K with static nuclei. One-shot HSE06 is HSE06's energy and levels on r²SCAN+rVV10's orbitals, without self-consistency. r²SCAN+rVV10's bare surface energies, as means over Wulff shapes, against 17 measured on oxides, nearly all by calorimetry on powders: 28% off on average (our mark is 25%), and 7 are too large in size; the changes between them are 79% off (mark 50%), and 37 of 49 go the right way. This missed our marks. The measurements disagree too: monoclinic ZrO2 has 3.45 J/m² by its heat of solution (Radha et al., 2009), and 1.93 by that of adsorbing water (Drazin and Castro, 2015). r²SCAN+rVV10's shifts of the outer atoms, against 18 from diffraction on TiO2, Al2O3, MgO and ZnO: 64% off on average (our mark is 40%), and 12 are too large in size; 16 of 18 have the right sign. This missed our marks. A search with twice the effort, from another seed, found a lower form, by over 0.02 J/m², in 0 of 40 bare films that keep their phase. The largest gain was 0.00 J/m², or 0% of their mean surface energy. The records give the forms so found, but a film with no such start may have missed as much."], "members": [{"member": "3 layers", "note": "It has left its phase, as it was cut.", "r²SCAN+rVV10": 1551.4, "r²SCAN": 1378.2, "PBEsol": 1295.5, "LDA": 1479.5, "one-shot HSE06": 1265.4, "HSE06": 1262.9}, {"member": "4 layers", "note": "A film that we count as having left this phase is 0.19 J/m² lower in r²SCAN+rVV10. Its faces have over 11 μC/cm² of uncancelled charge. Any faces with which it leaves its phase are passed over, so its faces needn't be those that it has at other thicknesses.", "r²SCAN+rVV10": 1291.1, "r²SCAN": 1167.0, "PBEsol": 1086.7, "LDA": 1195.3, "one-shot HSE06": 1089.8, "HSE06": 1086.3}, {"member": "5 layers", "note": "A film that we count as having left this phase is 0.06 J/m² lower in r²SCAN+rVV10. Its faces have over 11 μC/cm² of uncancelled charge.", "r²SCAN+rVV10": 1062.7, "r²SCAN": 964.8, "PBEsol": 900.5, "LDA": 994.6, "one-shot HSE06": 908.3, "HSE06": 905.7}, {"member": "6 layers", "note": "A film that we count as having left this phase is 0.08 J/m² lower in r²SCAN+rVV10. Its faces have over 11 μC/cm² of uncancelled charge.", "r²SCAN+rVV10": 932.1, "r²SCAN": 850.5, "PBEsol": 798.4, "LDA": 879.2, "one-shot HSE06": 803.7, "HSE06": 801.5}, {"member": "7 layers", "note": "A film that we count as having left this phase is 0.03 J/m² lower in r²SCAN+rVV10. Its faces have over 11 μC/cm² of uncancelled charge.", "r²SCAN+rVV10": 802.4, "r²SCAN": 732.2, "PBEsol": 688.6, "LDA": 753.5, "one-shot HSE06": 689.4, "HSE06": 687.5}, {"member": "8 layers", "note": "A film that we count as having left this phase is 0.27 J/m² lower in r²SCAN+rVV10. Its faces have over 11 μC/cm² of uncancelled charge. Any faces with which it leaves its phase are passed over, so its faces needn't be those that it has at other thicknesses.", "r²SCAN+rVV10": 717.7, "r²SCAN": 657.5, "PBEsol": 619.3, "LDA": 675.0, "one-shot HSE06": 620.2, "HSE06": 618.5}, {"member": "10 layers", "note": "A film that we count as having left this phase is 0.34 J/m² lower in r²SCAN+rVV10. Its faces have over 11 μC/cm² of uncancelled charge. Any faces with which it leaves its phase are passed over, so its faces needn't be those that it has at other thicknesses.", "r²SCAN+rVV10": 600.1, "r²SCAN": 553.5, "PBEsol": 523.3, "LDA": 567.8, "one-shot HSE06": 524.1}, {"member": "12 layers", "note": "A film that we count as having left this phase is 0.42 J/m² lower in r²SCAN+rVV10. Its faces have over 11 μC/cm² of uncancelled charge. Any faces with which it leaves its phase are passed over, so its faces needn't be those that it has at other thicknesses.", "r²SCAN+rVV10": 521.6, "r²SCAN": 484.4, "PBEsol": 459.4, "LDA": 495.7, "one-shot HSE06": 460.4}, {"member": "16 layers", "note": "A film that we count as having left this phase is 0.55 J/m² lower in r²SCAN+rVV10. Its faces have over 11 μC/cm² of uncancelled charge. The relaxation of the film didn't fully settle, and a force of 0.02 eV/Å is left. The gap of the film is closed in r²SCAN+rVV10, so electrons may have moved between its faces or into empty states. Its k-mesh is then too coarse, so its energies and the vacuum's step are unsure, and no band edge is given. Any faces with which it leaves its phase are passed over, so its faces needn't be those that it has at other thicknesses.", "r²SCAN+rVV10": 421.9, "r²SCAN": 398.1, "PBEsol": 377.4}], "agreement": {"margin": 3.0, "all methods": {"on_each_member's_sign": {"agree": 9, "disagree": 0}, "on_each_pair's_order": {"agree": 36, "disagree": 0}}, "r²SCAN against r²SCAN+rVV10": {"on_each_member's_sign": {"agree": 9, "disagree": 0}, "on_each_pair's_order": {"agree": 36, "disagree": 0}, "mean_difference": -79.4, "mean_absolute_difference_as_percent_of_the_mean_size": 9.0, "mean_absolute_difference_in_changes_between_members_as_percent_of_their_mean_size": 12.3}, "PBEsol against r²SCAN+rVV10": {"on_each_member's_sign": {"agree": 9, "disagree": 0}, "on_each_pair's_order": {"agree": 36, "disagree": 0}, "mean_difference": -128.0, "mean_absolute_difference_as_percent_of_the_mean_size": 14.6, "mean_absolute_difference_in_changes_between_members_as_percent_of_their_mean_size": 18.6}, "LDA against r²SCAN+rVV10": {"on_each_member's_sign": {"agree": 8, "disagree": 0}, "on_each_pair's_order": {"agree": 28, "disagree": 0}, "mean_difference": -54.8, "mean_absolute_difference_as_percent_of_the_mean_size": 5.9, "mean_absolute_difference_in_changes_between_members_as_percent_of_their_mean_size": 6.5}, "one-shot HSE06 against r²SCAN+rVV10": {"on_each_member's_sign": {"agree": 8, "disagree": 0}, "on_each_pair's_order": {"agree": 28, "disagree": 0}, "mean_difference": -140.0, "mean_absolute_difference_as_percent_of_the_mean_size": 14.9, "mean_absolute_difference_in_changes_between_members_as_percent_of_their_mean_size": 20.2}, "HSE06 against r²SCAN+rVV10": {"on_each_member's_sign": {"agree": 6, "disagree": 0}, "on_each_pair's_order": {"agree": 15, "disagree": 0}, "mean_difference": -166.0, "mean_absolute_difference_as_percent_of_the_mean_size": 15.7, "mean_absolute_difference_in_changes_between_members_as_percent_of_their_mean_size": 21.6}}}, {"quantity": "the film's gap, in eV", "methods_and_checks": ["Single points, in VASP unless another code is named, on r²SCAN+rVV10 structures that the learned potential PET-MAD searched, at 0 K with static nuclei. One-shot HSE06 is HSE06's energy and levels on r²SCAN+rVV10's orbitals, without self-consistency. The crystals' ionisation energies in HSE06, one-shot or self-consistent, against 9 from photoemission on oxides and GaN: 7% off on average (our mark is 10%), and 3 are too large in size; the changes between them are 71% off (mark 50%), and 24 of 27 go the right way. This missed our marks. A search with twice the effort, from another seed, found a lower form, by over 0.02 J/m², in 0 of 40 bare films that keep their phase. The largest gain was 0.00 J/m², or 0% of their mean surface energy. The records give the forms so found, but a film with no such start may have missed as much. One-shot gaps are wider than self-consistent ones by 10% in TiO2, 32% in CeO2, and within 5% of them in our other compounds that had both."], "members": [{"member": "3 layers", "note": "It has left its phase, as it was cut.", "r²SCAN+rVV10": 3.96, "one-shot HSE06": 5.09, "HSE06": 4.97}, {"member": "4 layers", "note": "A film that we count as having left this phase is 0.19 J/m² lower in r²SCAN+rVV10. Its faces have over 11 μC/cm² of uncancelled charge. Any faces with which it leaves its phase are passed over, so its faces needn't be those that it has at other thicknesses.", "r²SCAN+rVV10": 3.31, "one-shot HSE06": 4.36, "HSE06": 4.18}, {"member": "5 layers", "note": "A film that we count as having left this phase is 0.06 J/m² lower in r²SCAN+rVV10. Its faces have over 11 μC/cm² of uncancelled charge.", "r²SCAN+rVV10": 3.45, "one-shot HSE06": 4.42, "HSE06": 4.25}, {"member": "6 layers", "note": "A film that we count as having left this phase is 0.08 J/m² lower in r²SCAN+rVV10. Its faces have over 11 μC/cm² of uncancelled charge.", "r²SCAN+rVV10": 2.83, "one-shot HSE06": 3.81, "HSE06": 3.62}, {"member": "7 layers", "note": "A film that we count as having left this phase is 0.03 J/m² lower in r²SCAN+rVV10. Its faces have over 11 μC/cm² of uncancelled charge.", "r²SCAN+rVV10": 2.54, "one-shot HSE06": 3.59, "HSE06": 3.36}, {"member": "8 layers", "note": "A film that we count as having left this phase is 0.27 J/m² lower in r²SCAN+rVV10. Its faces have over 11 μC/cm² of uncancelled charge. Any faces with which it leaves its phase are passed over, so its faces needn't be those that it has at other thicknesses.", "r²SCAN+rVV10": 2.23, "one-shot HSE06": 3.29, "HSE06": 3.04}, {"member": "10 layers", "note": "A film that we count as having left this phase is 0.34 J/m² lower in r²SCAN+rVV10. Its faces have over 11 μC/cm² of uncancelled charge. Any faces with which it leaves its phase are passed over, so its faces needn't be those that it has at other thicknesses.", "r²SCAN+rVV10": 1.51, "one-shot HSE06": 2.56}, {"member": "12 layers", "note": "A film that we count as having left this phase is 0.42 J/m² lower in r²SCAN+rVV10. Its faces have over 11 μC/cm² of uncancelled charge. Any faces with which it leaves its phase are passed over, so its faces needn't be those that it has at other thicknesses.", "r²SCAN+rVV10": 0.77, "one-shot HSE06": 1.83}, {"member": "16 layers", "note": "A film that we count as having left this phase is 0.55 J/m² lower in r²SCAN+rVV10. Its faces have over 11 μC/cm² of uncancelled charge. The relaxation of the film didn't fully settle, and a force of 0.02 eV/Å is left. The gap of the film is closed in r²SCAN+rVV10, so electrons may have moved between its faces or into empty states. Its k-mesh is then too coarse, so its energies and the vacuum's step are unsure, and no band edge is given. Any faces with which it leaves its phase are passed over, so its faces needn't be those that it has at other thicknesses."}], "agreement": {"margin": 0.05, "all methods": {"on_each_member's_sign": {"agree": 8, "disagree": 0}, "on_each_pair's_order": {"agree": 28, "disagree": 0}}, "one-shot HSE06 against r²SCAN+rVV10": {"on_each_member's_sign": {"agree": 8, "disagree": 0}, "on_each_pair's_order": {"agree": 28, "disagree": 0}, "mean_difference": 1.04, "mean_absolute_difference_as_percent_of_the_mean_size": 40.5, "mean_absolute_difference_in_changes_between_members_as_percent_of_their_mean_size": 4.4}, "HSE06 against r²SCAN+rVV10": {"on_each_member's_sign": {"agree": 6, "disagree": 0}, "on_each_pair's_order": {"agree": 15, "disagree": 0}, "mean_difference": 0.85, "mean_absolute_difference_as_percent_of_the_mean_size": 27.8, "mean_absolute_difference_in_changes_between_members_as_percent_of_their_mean_size": 11.1}}}, {"quantity": "the vacuum's level beside the polarisation's negative face, over that beside its positive one, in eV", "methods_and_checks": ["Single points, in VASP unless another code is named, on r²SCAN+rVV10 structures that the learned potential PET-MAD searched, at 0 K with static nuclei. One-shot HSE06 is HSE06's energy and levels on r²SCAN+rVV10's orbitals, without self-consistency. It hasn't been checked against measurements. A search with twice the effort, from another seed, found a lower form, by over 0.02 J/m², in 0 of 40 bare films that keep their phase. The largest gain was 0.00 J/m², or 0% of their mean surface energy. The records give the forms so found, but a film with no such start may have missed as much."], "members": [{"member": "3 layers", "note": "It has left its phase, as it was cut.", "r²SCAN+rVV10": 0.0, "r²SCAN": 0.0, "PBEsol": 0.0, "LDA": 0.0}, {"member": "4 layers", "note": "A film that we count as having left this phase is 0.19 J/m² lower in r²SCAN+rVV10. Its faces have over 11 μC/cm² of uncancelled charge. Any faces with which it leaves its phase are passed over, so its faces needn't be those that it has at other thicknesses.", "r²SCAN+rVV10": 1.14, "r²SCAN": 1.14, "PBEsol": 1.05, "LDA": 1.04}, {"member": "5 layers", "note": "A film that we count as having left this phase is 0.06 J/m² lower in r²SCAN+rVV10. Its faces have over 11 μC/cm² of uncancelled charge.", "r²SCAN+rVV10": 1.63, "r²SCAN": 1.64, "PBEsol": 1.49, "LDA": 1.48}, {"member": "6 layers", "note": "A film that we count as having left this phase is 0.08 J/m² lower in r²SCAN+rVV10. Its faces have over 11 μC/cm² of uncancelled charge.", "r²SCAN+rVV10": 2.09, "r²SCAN": 2.09, "PBEsol": 1.91, "LDA": 1.9}, {"member": "7 layers", "note": "A film that we count as having left this phase is 0.03 J/m² lower in r²SCAN+rVV10. Its faces have over 11 μC/cm² of uncancelled charge.", "r²SCAN+rVV10": 2.31, "r²SCAN": 2.32, "PBEsol": 2.12, "LDA": 2.11}, {"member": "8 layers", "note": "A film that we count as having left this phase is 0.27 J/m² lower in r²SCAN+rVV10. Its faces have over 11 μC/cm² of uncancelled charge. Any faces with which it leaves its phase are passed over, so its faces needn't be those that it has at other thicknesses.", "r²SCAN+rVV10": 2.63, "r²SCAN": 2.64, "PBEsol": 2.41, "LDA": 2.4}, {"member": "10 layers", "note": "A film that we count as having left this phase is 0.34 J/m² lower in r²SCAN+rVV10. Its faces have over 11 μC/cm² of uncancelled charge. Any faces with which it leaves its phase are passed over, so its faces needn't be those that it has at other thicknesses.", "r²SCAN+rVV10": 3.37, "r²SCAN": 3.38, "PBEsol": 3.09, "LDA": 3.07}, {"member": "12 layers", "note": "A film that we count as having left this phase is 0.42 J/m² lower in r²SCAN+rVV10. Its faces have over 11 μC/cm² of uncancelled charge. Any faces with which it leaves its phase are passed over, so its faces needn't be those that it has at other thicknesses.", "r²SCAN+rVV10": 4.11, "r²SCAN": 4.12, "PBEsol": 3.78, "LDA": 3.74}, {"member": "16 layers", "note": "A film that we count as having left this phase is 0.55 J/m² lower in r²SCAN+rVV10. Its faces have over 11 μC/cm² of uncancelled charge. The relaxation of the film didn't fully settle, and a force of 0.02 eV/Å is left. The gap of the film is closed in r²SCAN+rVV10, so electrons may have moved between its faces or into empty states. Its k-mesh is then too coarse, so its energies and the vacuum's step are unsure, and no band edge is given. Any faces with which it leaves its phase are passed over, so its faces needn't be those that it has at other thicknesses.", "r²SCAN+rVV10": 4.52, "r²SCAN": 4.7, "PBEsol": 4.19}], "agreement": {"margin": 0.05, "all methods": {"on_each_member's_sign": {"agree": 8, "disagree": 0, "too_close_to_tell": 1}, "on_each_pair's_order": {"agree": 36, "disagree": 0}}, "r²SCAN against r²SCAN+rVV10": {"on_each_member's_sign": {"agree": 8, "disagree": 0, "too_close_to_tell": 1}, "on_each_pair's_order": {"agree": 36, "disagree": 0}, "mean_difference": 0.0256, "mean_absolute_difference_as_percent_of_the_mean_size": 1.1, "mean_absolute_difference_in_changes_between_members_as_percent_of_their_mean_size": 2.5}, "PBEsol against r²SCAN+rVV10": {"on_each_member's_sign": {"agree": 8, "disagree": 0, "too_close_to_tell": 1}, "on_each_pair's_order": {"agree": 36, "disagree": 0}, "mean_difference": -0.196, "mean_absolute_difference_as_percent_of_the_mean_size": 8.1, "mean_absolute_difference_in_changes_between_members_as_percent_of_their_mean_size": 7.6}, "LDA against r²SCAN+rVV10": {"on_each_member's_sign": {"agree": 7, "disagree": 0, "too_close_to_tell": 1}, "on_each_pair's_order": {"agree": 28, "disagree": 0}, "mean_difference": -0.193, "mean_absolute_difference_as_percent_of_the_mean_size": 8.9, "mean_absolute_difference_in_changes_between_members_as_percent_of_their_mean_size": 8.9}}}, {"quantity": "the polar shift in the film's middle, as a percentage of the crystal's", "methods_and_checks": ["Single points, in VASP unless another code is named, on r²SCAN+rVV10 structures that the learned potential PET-MAD searched, at 0 K with static nuclei. One-shot HSE06 is HSE06's energy and levels on r²SCAN+rVV10's orbitals, without self-consistency. It hasn't been checked against measurements. A search with twice the effort, from another seed, found a lower form, by over 0.02 J/m², in 0 of 40 bare films that keep their phase. The largest gain was 0.00 J/m², or 0% of their mean surface energy. The records give the forms so found, but a film with no such start may have missed as much."], "members": [{"member": "3 layers", "note": "It has left its phase, as it was cut."}, {"member": "4 layers", "note": "A film that we count as having left this phase is 0.19 J/m² lower in r²SCAN+rVV10. Its faces have over 11 μC/cm² of uncancelled charge. Any faces with which it leaves its phase are passed over, so its faces needn't be those that it has at other thicknesses.", "r²SCAN+rVV10": 64.0}, {"member": "5 layers", "note": "A film that we count as having left this phase is 0.06 J/m² lower in r²SCAN+rVV10. Its faces have over 11 μC/cm² of uncancelled charge.", "r²SCAN+rVV10": 69.0}, {"member": "6 layers", "note": "A film that we count as having left this phase is 0.08 J/m² lower in r²SCAN+rVV10. Its faces have over 11 μC/cm² of uncancelled charge.", "r²SCAN+rVV10": 74.0}, {"member": "7 layers", "note": "A film that we count as having left this phase is 0.03 J/m² lower in r²SCAN+rVV10. Its faces have over 11 μC/cm² of uncancelled charge.", "r²SCAN+rVV10": 54.0}, {"member": "8 layers", "note": "A film that we count as having left this phase is 0.27 J/m² lower in r²SCAN+rVV10. Its faces have over 11 μC/cm² of uncancelled charge. Any faces with which it leaves its phase are passed over, so its faces needn't be those that it has at other thicknesses.", "r²SCAN+rVV10": 54.0}, {"member": "10 layers", "note": "A film that we count as having left this phase is 0.34 J/m² lower in r²SCAN+rVV10. Its faces have over 11 μC/cm² of uncancelled charge. Any faces with which it leaves its phase are passed over, so its faces needn't be those that it has at other thicknesses.", "r²SCAN+rVV10": 59.0}, {"member": "12 layers", "note": "A film that we count as having left this phase is 0.42 J/m² lower in r²SCAN+rVV10. Its faces have over 11 μC/cm² of uncancelled charge. Any faces with which it leaves its phase are passed over, so its faces needn't be those that it has at other thicknesses.", "r²SCAN+rVV10": 57.0}, {"member": "16 layers", "note": "A film that we count as having left this phase is 0.55 J/m² lower in r²SCAN+rVV10. Its faces have over 11 μC/cm² of uncancelled charge. The relaxation of the film didn't fully settle, and a force of 0.02 eV/Å is left. The gap of the film is closed in r²SCAN+rVV10, so electrons may have moved between its faces or into empty states. Its k-mesh is then too coarse, so its energies and the vacuum's step are unsure, and no band edge is given. Any faces with which it leaves its phase are passed over, so its faces needn't be those that it has at other thicknesses.", "r²SCAN+rVV10": 66.0}]}]}